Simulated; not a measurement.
{"step": "Si• + HCl → Si–Cl + H", "site": "a dangling bond on Si, backed by three O", "place": "4.3 Å into the amorphous SiO₂ from interface 2, Si(110) under SiO₂", "stack": "SiO₂ on Si(110)", "series": ["a molecule that passivates one dangling bond and frees an H atom (at H127, a dangling bond on Si, backed by three O) in a stack of SiO₂ on Si(110), by the molecule", "the step X• + HCl → X–Cl + H (X is the site's own atom), at the dangling bonds in a stack of SiO₂ on Si(110)", "X• + HCl → X–Cl + H (X is the site's own atom), at the dangling bond that H127 leaves in a stack of SiO₂ on Si(110), and in stacks of the same bonding, by the channel's share of Ge"], "model": "The clean cell has 231 atoms and is 10.9 × 11.5 Å in the plane. It repeats 19 Å of Si and 12 Å of amorphous SiO₂, with no vacuum. In the plane the Si has r²SCAN's lattice constant (a = 5.444 Å). The film is one small, fully bonded network of about 2.3 g/cm³, which stands in for the glass. The channel's atoms with one, two and three bonds to O number 10, 1 and 0 at interface 1, and 10, 0 and 0 at interface 2. The cell is one of 48 networks that were annealed by switching bonds under a model of springs, with six H atoms on chosen sorts of site. The learned potential PET-MAD relaxed the lowest, and r²SCAN chose among eight for a low energy, a clean gap, a small field in the channel and a usual density. The cell was aged until 47 anneals and pushes with PET-MAD proposed nothing that r²SCAN put 0.01 eV lower. r²SCAN then relaxed its atoms and its period. A real interface has many local structures, and this is only one.", "method": "Plane-wave PAW DFT in our DFT code, with waves that fade out about a cutoff of 510 eV and end at 561, the one k-point (¼, ¼, ¼) and 0.01 eV of Gaussian smearing. A model of springs sketched routes for this step, with its possible partners and the sides from which they meet. PET-MAD and another learned potential followed those, and proposed 5 routes. The meta-GGA r²SCAN took a single point at each one's top, and relaxed the ends of the lowest 4, with all atoms free in a fixed lattice. It ran a climbing-image nudged elastic band of five inner images on 4 of them, and the one with about the lowest top is given, with a preference for the named bonds and for low ends. The values in the screened hybrid HSE06, the double range-separated hybrid HISS, the long-range corrected hybrid LC-ωPBE, r²SCAN+rVV10 and the GGA RPBE are single points on r²SCAN's structures. The periodic images of each stage's fitted dipole are removed by this study's own model of layered dielectrics. Every functional's start, top and end were solved with a search for lower electronic states. This is one step at one site of one model, and another mechanism can be lower. The energies have no vibrations, tunnelling or temperature.", "known_errors": "Against 10 measured activation energies of H₂'s reaction with dangling bonds and of the H's loss, with zero-point terms, HSE06 was 0.35 eV off on average (16% of their size). That missed our marks, but beat predicting no change between like cases. The others' mean misses were: HISS 0.36 eV (17%), r²SCAN 0.39 eV (18%). At the Si and Ge of a channel, its barriers counted from H₂ in the gas were on average 0.33 eV too low (21%), and its energies to free an H atom 0.48 eV too high (18%). Some of the measured barriers count from H₂ dissolved in the oxide, which could move that first error by 0.1 eV (6%) either way. Those are all in Si, SiGe, SiC or SiO₂, and no other material's, passivant's or step's energy was checked. In 162 cases drawn at random, a wider search from another seed found a top over 0.1 eV lower in r²SCAN for 11, by up to 1.05 eV (65% of its barrier). In 124 cases, VASP's r²SCAN barrier on the same structures differed by 0.01 eV on average (0.9%). A site alone was relaxed once from the clean stack's structure, with no search for lower forms. ", "notes": ["In r²SCAN the start reacted as it relaxed, so it was relaxed again with Si126–Cl232 held apart, at about a learned potential's distance. It is no minimum, and energies that count from it depend on that distance.", "In r²SCAN the program warned that the band's barrier is doubtful.", "In r²SCAN no point of the path is higher than its start, which stands for the top.", "In r²SCAN the path from the start has to climb at least 0.28 eV out of a well past the top, which is more than its barrier. So no rate is given that way.", "In r²SCAN the path passes a well of at least 0.28 eV, so it is more than one step, and only one of its tops was climbed.", "In r²SCAN the path dips at least 0.09 eV under its end on that side of the top, so the barrier from that dip is higher.", "The hybrids' values are single points on r²SCAN's path.", "In HSE06, HISS, LC-ωPBE, r²SCAN, r²SCAN+rVV10 and RPBE the start has an electron in the stack's own bands, or on atoms further from the site. Its energy then may depend on this thin cell, so no barrier or reaction energy uses it.", "In HSE06, HISS, LC-ωPBE, r²SCAN, r²SCAN+rVV10 and RPBE the top has an electron in the stack's own bands, or on atoms further from the site. Its energy then may depend on this thin cell, so no barrier or reaction energy uses it."], "conventions": "The reaction energy is the end's less the start's. Each is this route's own local minimum, with the reactants or the products side by side, and their lowest form can lie well under it. Atoms keep their numbers in the clean stack, but for added ones and the site's own H, which follow those, and z runs across the layers. Each near atom is given in one periodic image, so a bond may cross the cell's edge. An IAO charge is an atom's charge in our DFT code's intrinsic atomic orbitals.", "bonds_in_r²SCAN": {"broken": ["O164–H233", "Cl232–H233"], "formed": ["Si126–Cl232"]}, "eV over the neutral dangling bond alone and HCl in the gas": {"end": {"HSE06": 0.02, "HISS": -0.14, "LC-ωPBE": -0.04, "r²SCAN": -0.24, "r²SCAN+rVV10": -0.53, "RPBE": 0.79}}, "eV over the neutral passivated site alone and a free H atom": {"end": {"HSE06": 0.14, "HISS": 0.14, "LC-ωPBE": 0.16, "r²SCAN": -0.02, "r²SCAN+rVV10": -0.1, "RPBE": 0.26}}, "reaction_energy_between_the_separated_parts_eV": {"HSE06": -0.12, "HISS": -0.27, "LC-ωPBE": -0.2, "r²SCAN": -0.22, "r²SCAN+rVV10": -0.43, "RPBE": 0.53}, "paths": {"r²SCAN": {"distance_along_it_angstrom": [0.0, 1.0, 2.58, 3.35, 4.77, 6.73, 8.03], "uncorrected_energy_eV": [0.0, -1.19, -0.92, -0.93, -0.97, -1.1, -1.1], "lengths_angstrom": {"Si126–Cl232": [2.77, 2.09, 2.02, 2.02, 2.02, 2.01, 2.01], "O164–H233": [1.28, 1.09, 2.34, 2.41, 2.49, 3.79, 3.74], "Cl232–H233": [1.47, 1.76, 2.27, 2.37, 2.55, 4.02, 4.07]}}}, "hydrogen's_vibrations_in_r²SCAN": {"moving_atoms_with_all_others_held": ["H233"], "harmonic_modes_per_cm": {"start": [894, 1031, 1093], "top": [894, 1031, 1093], "end": [213, 272, 413]}, "zero_point_energy_to_add_eV": {"barrier": {"H": 0.0, "D": 0.0}, "reverse_barrier": {"H": 0.131, "D": 0.093}, "reaction_energy": {"H": -0.131, "D": -0.093}}}, "electrons_in_HSE06": {"gap of Si, eV": 1.13, "start": {"iao_charges": {"Cl232": -0.29, "H233": 0.29, "Si126": 1.83}, "hirshfeld_spins": {"Si39": 0.01, "Si48": 0.01, "Si37": 0.01, "Si38": 0.01}}, "top": {"iao_charges": {"Cl232": -0.29, "H233": 0.29, "Si126": 1.83}, "hirshfeld_spins": {"Si39": 0.01, "Si48": 0.01, "Si37": 0.01, "Si38": 0.01}}, "end": {"iao_charges": {"Cl232": -0.27, "H233": 0.03, "Si126": 1.67}, "hirshfeld_spins": {"H233": 0.74}, "localised orbitals over the valence edge of Si": [{"eV": -3.31, "spin": "up", "filling": 1.0, "largest_shares": {"H233": 0.35}}]}}, "ends_in_r²SCAN": {"start": [{"atom": "Cl232", "bonds_angstrom": {"H233": 1.467}}, {"atom": "H233", "bonds_angstrom": {"O164": 1.276, "Cl232": 1.467}, "bond_angles_degrees": [175.3]}, {"atom": "Si126", "bonds_angstrom": {"O208": 1.539, "O172": 1.56, "O204": 1.569}, "bond_angles_degrees": [114.9, 119.6, 123.2]}], "end": [{"atom": "Cl232", "bonds_angstrom": {"Si126": 2.01}}, {"atom": "H233", "bonds_angstrom": {}}, {"atom": "Si126", "bonds_angstrom": {"O208": 1.584, "O172": 1.599, "O204": 1.62, "Cl232": 2.01}, "bond_angles_degrees": [105.5, 109.2, 109.6, 109.8, 110.5, 112.1]}]}, "near_atoms_in_r²SCAN_angstrom": {"start": {"H233": [0.0, 0.0, 0.0], "O164": [0.79, 0.77, 0.64], "Cl232": [-0.99, -0.81, -0.71], "Si145": [0.11, 1.38, 2.06], "Si149": [2.14, 1.46, -0.07], "O218": [-1.41, 0.87, 2.07], "O201": [2.74, 0.53, -1.24], "O206": [-2.05, 1.37, -2.07], "O172": [0.26, -2.96, 1.48], "O214": [1.65, 2.88, -0.65], "O212": [2.55, -1.63, 1.57], "Si126": [-0.41, -3.38, 0.13], "O190": [1.68, -0.75, -3.25], "Si143": [1.73, -2.9, 2.16], "O204": [0.42, -3.83, -1.13], "Si138": [2.86, 0.26, -2.86], "O194": [-0.27, -2.45, -3.22], "O180": [-0.77, -0.05, -4.01], "O208": [-1.9, -3.74, 0.23], "O162": [-4.13, 0.61, -0.61], "Si139": [-0.07, -3.93, -2.71], "O211": [4.91, -0.72, 0.75], "O168": [0.64, 5.09, 0.56], "O199": [2.48, -4.25, 1.7], "Si147": [-3.37, -4.42, 0.32], "O210": [-1.49, -4.7, -2.75], "O128": [4.43, -3.64, -1.97], "H129": [4.01, -3.97, -2.77]}, "top, those over 0.1 Å from the start": {}, "end, those over 0.1 Å from the start": {"H233": [2.58, -2.16, -0.91], "Cl232": [-1.35, -1.15, -0.68], "Si145": [0.14, 1.32, 1.98], "O172": [0.23, -2.59, 1.38], "O212": [2.58, -1.51, 1.58], "Si126": [-0.6, -2.87, 0.04], "Si143": [1.65, -2.74, 2.08], "O204": [0.29, -3.62, -1.09], "O208": [-1.8, -3.82, 0.48], "O199": [2.39, -4.11, 1.65], "Si147": [-3.27, -4.43, 0.35], "H129": [3.83, -3.21, -1.51]}}, "other_routes_in_r²SCAN": ["Its top lies 0.11 eV under the given one's, and in it Si126–Cl232 doesn't change as named.", "Its top lies 0.11 eV under the given one's, and in it Si126–Cl232 doesn't change as named.", "Its top lies 0.15 eV over the given one's."], "run_times": ["r²SCAN relaxation in our DFT code (231 atoms): 48 s on 16 vCPUs (AMD EPYC).", "r²SCAN single point with a search for lower states in our DFT code, 5 runs (230 to 232 atoms): 91 to 312 s each on 16 vCPUs (AMD EPYC, Intel Xeon).", "sketches of the reaction's routes from a model of springs: 5 s on 2 vCPUs (AMD EPYC).", "searches for saddles and their ends with a learned potential, and not DFT (232 atoms): 182 s on one shared H100.", "r²SCAN single point in our DFT code, 5 runs (232 atoms): 74 to 204 s each on 16 vCPUs (AMD EPYC, Intel Xeon).", "r²SCAN relaxation of a reaction's end in our DFT code, 14 runs (230 to 232 atoms): 91 to 930 s each on 16 vCPUs (AMD EPYC, Intel Xeon, Intel Xeon 6975P-C).", "search of the reaction's routes with the learned potential PET-MAD (232 atoms): 992 s on 16 vCPUs (AMD EPYC).", "r²SCAN elastic band in our DFT code, 3 runs (232 atoms): 3,032 to 8,512 s each on 16 vCPUs (AMD EPYC, Intel Xeon).", "r²SCAN elastic band in our DFT code (232 atoms): 119 s on one H100.", "HSE06 single point with a search for lower states in our DFT code, 4 runs (230 to 232 atoms): 29 to 37 s each on one H100.", "HSE06 single point with a search for lower states in our DFT code (231 atoms): 1,344 s on 32 vCPUs (Intel Xeon).", "HISS single point with a search for lower states in our DFT code, 5 runs (230 to 232 atoms): 43 to 47 s each on one H100.", "RPBE single point with a search for lower states in our DFT code, 4 runs (230 to 232 atoms): 56 to 149 s each on 16 vCPUs (AMD EPYC, Intel Xeon 6975P-C).", "RPBE single point with a search for lower states in our DFT code (232 atoms): 11 s on one H100.", "r²SCAN+rVV10 single point with a search for lower states in our DFT code, 5 runs (230 to 232 atoms): 77 to 228 s each on 16 vCPUs (AMD EPYC, Intel Xeon).", "LC-ωPBE single point with a search for lower states in our DFT code, 5 runs (230 to 232 atoms): 63 to 113 s each on one H100.", "r²SCAN displacements of hydrogen in our DFT code, 2 runs (232 atoms): 261 to 297 s each on 16 vCPUs (AMD EPYC)."]}